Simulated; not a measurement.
{"formula": "Tl2SnAs2O6", "space_group": "P-3m1", "property": "band gap", "method": {"name": "HSE06, without phonons or spin–orbit coupling, but for the values that name the coupling", "program": "dft", "known_error": "In our tests on 150 semiconductors to which it gave 1 to 4 eV, HSE06 missed the measured gap by 0.3 eV on average, and was up to about 1 eV too narrow in ionic ones."}, "notes": ["HSE06's band edges were sought on its k-mesh, at points where the ground state's bands lie at or near their edges, and where its own levels pointed to a narrower gap. So a place that symmetry doesn't fix is usually taken from those bands, and is only rough.", "The change that spin–orbit coupling makes to the gap is from HSE06 made self-consistent with it.", "In our tests on 16 gaps under 4 eV, HSE06 with the coupling was 0.2 eV narrower than measured on average, and it can be 1 eV narrower in an ionic crystal.", "Coordinates of k are in the reciprocal axes of the conventional cell."], "values": {"band_gap_eV": 3.39, "gap_type": "indirect", "valence_top_at": "near k = (0, 0, 0.25)", "conduction_bottom_at": "M", "least_direct_gap_eV": 3.44, "least_direct_gap_at": "M", "band_gap_with_spin_orbit_eV": 3.27, "least_direct_gap_with_spin_orbit_eV": 3.3}, "structure": {"cell": {"a": 5.566, "c": 6.802}, "sites": [["Tl", "2d", "1/3", "2/3", 0.3806], ["Sn", "1a", 0, 0, 0], ["As", "2d", "1/3", "2/3", 0.9332], ["O", "6i", 0.171, 0.829, 0.8125]], "relaxed_in": "r²SCAN+rVV10", "starting_structure": "a calculated one, made by putting other elements into a structure from the Materials Project or the Crystallography Open Database and relaxing it with the learned potential PET-OMat"}, "ground_state": {"method": "r²SCAN+rVV10", "program": "dft", "energy_above_hull_meV_per_atom": 17, "band_gap_eV": 2.73, "band_gap_with_spin_orbit_eV": 2.62, "magnetic_order": "none"}, "run_times": {"this_property": ["HSE06 single point with band energies, 2 runs (11 atoms, bands at 3 k-points): 12 s (18 k-points) and 22 s (4×4×4 k-mesh) on 16 vCPUs (AMD EPYC).", "HSE06+SOC single point with band energies (11 atoms, 18 k-points, bands at 3 k-points): 66 s on 16 vCPUs (AMD EPYC).", "Together these used 27 vCPU-minutes."]}}